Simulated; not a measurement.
{"formula": "MgAl2Se4", "space_group": "I-42m", "property": "piezoelectric response", "method": {"name": "r²SCAN+rVV10, from the Berry phases and stresses of strained cells, the Born charges and the vibrations at Γ, at 0 K, with the response to a field in r²SCAN", "program": "dft", "known_error": "In our tests of r²SCAN on three crystals like wurtzite, d₃₃ was 2 to 20% from the measured one, and a soft crystal's coefficients, or those whose electrons' and atoms' parts largely cancel, can be much further off."}, "notes": ["The coefficients are the independent ones of one domain, in Voigt's notation, with x along a and y in the plane of a and b. e is for a held strain, and d for a free crystal. Both change sign in the inverted crystal.", "The remaining notes are on the crystal's structure and ground state.", "The gap in r²SCAN+rVV10 is typically 20 to 30% too narrow, by our tests."], "caution": "Some of these results are doubtful; see the notes after them.", "structure": {"cell": {"a": 5.442, "c": 11.75}, "sites": [["Mg", "2a", 0, 0, 0], ["Al", "4d", 0, 0.5, 0.25], ["Se", "8i", 0.231, 0.231, 0.3725]], "relaxed_in": "r²SCAN+rVV10", "starting_structure": "a calculated one from the Alexandria database"}, "values": {"largest_longitudinal_e_C_per_m2": 0.2, "largest_longitudinal_d_pC_per_N": 3.4, "largest_shear_d_pC_per_N": 6.9, "size_of_hydrostatic_d_pC_per_N": 0.0, "largest_longitudinal_g_mV_m_per_N": 51.0, "largest_thickness_coupling_k2_percent": 0.7, "largest_shear_thickness_coupling_k2_percent": 1.6, "largest_clamped_film_e31f_C_per_m2": 0.18, "largest_harvesting_figure_GPa": 0.53, "e_C_per_m2": {"e14": -0.17, "e36": -0.18}, "d_pC_per_N": {"d14": -6.9, "d36": -3.9}, "elastic_constants_GPa": {"C11": 65.8, "C12": 49.5, "C13": 28.0, "C33": 55.7, "C44": 23.9, "C66": 46.0}}, "ground_state": {"method": "r²SCAN+rVV10", "program": "dft", "energy_above_hull_meV_per_atom": 18, "magnetic_order": "none"}, "notes_on_the_results": {"notes": ["The longitudinal e is largest in size along (x, y, z) = (0.58, 0.58, 0.58), at −0.20 C/m². Of that, +0.52 comes from the electrons with the atoms held, and −0.72 from the atoms' shifts, to which the vibration at 315 cm⁻¹ (73% Al and 24% Se, by kinetic energy) gives −0.50.", "A plate's most nearly longitudinal thickness vibration has a coupling k² of up to 0.7%, with the plate's normal along (x, y, z) = (0.52, 0.52, 0.68). Along it, the static permittivity with the cell held is 7.3, and the stiffness against stretching is 80 GPa. A shear thickness vibration's k² is up to 1.6%, with the normal along the lattice's [110]. Its motion is along (x, y, z) = (0.00, 0.00, 1.00), with an e of 0.16 C/m² in size and a stiffness at zero field of 23.9 GPa. The static permittivity along that normal is 7.7.", "In a film that its substrate holds in the plane, the transverse coefficient e₃₁,f, which is the charge on its faces for a stretch in the plane, is up to 0.18 C/m² in size, with the film's normal along c. With that normal, e₃₁,f is −0.18 C/m² for a stretch along (x, y, z) = (0.71, 0.71, 0.00), against +0.18 for one across that. Of the −0.18, +0.39 comes from the electrons with the atoms held, and −0.57 from the atoms' shifts, to which the vibration at 288 cm⁻¹ (76% Mg and 23% Se, by kinetic energy) gives −0.35. The harvesting figure e₃₁,f²/ε is up to 0.53 GPa, with the normal along c, where the film's relative permittivity is 6.9.", "In size, the largest longitudinal d is 3.4 pC/N, along (x, y, z) = (0.58, 0.58, 0.58). The largest voltage coefficient g of a plate with electrodes on its faces, which is d over the free crystal's permittivity, both along its normal, is 51.0 mV m/N, along (x, y, z) = (0.57, 0.57, 0.59). The largest shear coefficient of any cut is 6.9 pC/N in size, with the field along a, and the shear in the plane normal to the field. The crystal isn't polar, so an equal pressure on all sides gives no polarisation.", "The electrons' and the atoms' parts largely cancel, so e and the figures that follow from it are rough.", "The remaining notes are on the crystal's structure and ground state.", "The crystal lies 18 meV per atom above another structure of this formula, one built by analogy with a form of ZnAl₂Se₄, in space group I-4."]}, "run_times": {"this_property": ["r²SCAN+rVV10 finite-difference Γ-point phonons with their ground state (7 atoms, 75 k-points): 38 s on 16 vCPUs (Intel Xeon).", "r²SCAN DFPT permittivity and Born charges with their ground state (7 atoms, 75 k-points, further k-points of its own for the field's response): 17 s on 4 vCPUs (AMD EPYC).", "r²SCAN+rVV10 single point with Berry-phase polarisation, 5 runs (7 atoms, 5×5×5 k-mesh): 16 to 36 s each on 4 vCPUs (Intel Xeon), summing to 2.3 min.", "Together these used 20 vCPU-minutes."]}}